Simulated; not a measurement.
{"formula": "Ca2NiN2", "space_group": "C2/m", "property": "magnetic ground state among collinear orders", "method": {"name": "r²SCAN", "program": "dft", "known_error": "On metals of V to Ni other than oxides and halides in our tests, it told rightly whether a magnet has a net moment or is an antiferromagnet in 82 of 96, made strong magnets' net moments 14% too large on average, and gave moments to 13 of 22 that have no magnetic order. Its competing phases and elements may have used any of our builds. Put on one zero, their energies agreed within 0.13 meV per atom in nine of ten, but about one magnetic run in fifty ended in another state."}, "notes": ["The moments are spins alone, and a site's is that within a sphere whose radius is about 0.4 of its atom's shortest bond.", "A label such as N1 counts that element's sites, in the structure's order.", "Plain r²SCAN's moments in the antiferromagnetic metals that we tested were about right where the measured ones are large, but 1 to 2 μB too high where those are about 2 μB or less. Plain r²SCAN also gives moments, small or large, to many metals that have no magnetic order."], "caution": "Some of these results are doubtful; see the notes after them.", "values": {"magnetic_order": "antiferromagnetic", "kind_of_order_is_decided_in_this_method": true, "net_moment_μB_per_formula_unit": 0.0, "site_moments_μB": {"Ni": [0.36, -0.36], "N1": [0.09, -0.09]}, "list_of_orders": [{"order": "the ground state's order (spins opposed in all of the Ni–Ni pairs at 2.25 Å, all at 4.62 Å, half at 4.92 Å and 1/3 at 6.80 Å)", "energy_meV_per_magnetic_atom": -8.6}, {"order": "spins opposed in all of the Ni–Ni pairs at 2.25 Å, half at 4.62 Å, 3/4 at 4.92 Å and none at 6.80 Å", "energy_meV_per_magnetic_atom": -7.9}, {"order": "spins opposed in all of the Ni–Ni pairs at 2.25 Å, all at 4.62 Å, none at 4.92 Å and 2/3 at 6.80 Å", "energy_meV_per_magnetic_atom": -7.4}, {"order": "spins opposed in all of the Ni–Ni pairs at 2.25 Å, none at 4.62 Å, none at 4.92 Å and 1/3 at 6.80 Å", "energy_meV_per_magnetic_atom": -7.1}, {"order": "no moments", "energy_meV_per_magnetic_atom": 0}]}, "structure": {"cell": {"a": 10.711, "b": 4.919, "c": 6.774, "beta": 122.44}, "sites": [["Ca", "4i", 0.0448, 0, 0.2706], ["Ca", "4i", 0.3204, 0, 0.907], ["Ni", "4i", 0.3754, 0, 0.3728], ["N", "4i", 0.1872, 0, 0.1089], ["N", "4i", 0.4729, 0, 0.6933]], "relaxed_in": "r²SCAN", "starting_structure": "a calculated one from the Materials Project"}, "ground_state": {"method": "r²SCAN", "program": "dft", "energy_above_hull_meV_per_atom": 121}, "notes_on_the_results": {"notes": ["By their coarse meshes of k-points, the list's energies can be several meV off.", "The crystal lies 121 meV per atom above another structure of this formula, a measured one (COD 7129000) in space group I4/mmm.", "Spins are opposed in all of the Ni–Ni pairs at 2.27 Å. The spins form alternating (100) layers, 2.3 Å apart. Only some starts reach its moments, and DFT often gives such a metal moments that the real one lacks, so this one's may not be real.", "This is the lowest state found from 15 collinear starts. The list's distances and energies, per Ni, are from rougher runs with fewer k-points, on the structure relaxed from parallel spins. With the two compared states relaxed and with the full k-points, this state lies 11.8 meV per Ni below the state without moments. The list leaves out further states, from −6.7 up.", "The ground state's bands, in r²SCAN, touch or overlap only slightly, and that functional can close a real gap."]}}